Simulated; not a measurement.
{"formula": "BaTi11O20", "space_group": "P-1", "property": "band gap", "method": {"name": "HSE06, without phonons or spin–orbit coupling", "program": "dft", "known_error": "In our tests on seven magnetic oxides of Ti or V, HSE06's gap was 0.9 to 2.2 eV wider than the measured one."}, "notes": ["HSE06 can hold up moments and open a false gap in a compound that is really a metal, as many with one d electron or a mixed valence are.", "The remaining notes are on the crystal's structure and ground state.", "r²SCAN+U can choose the wrong magnetic order, or give one to a crystal that really has none.", "A U can give moments to a compound with one d electron that really has none, as it does the metal SrVO₃, and VO₂, whose ions really pair."], "structure": {"cell": {"a": 7.234, "b": 7.737, "c": 13.268, "alpha": 90.56, "beta": 92.77, "gamma": 103.36}, "sites": [["Ba", "2i", 0.0235, 0.2052, 0.2392], ["Ti", "2i", 0.1369, 0.3572, 0.7149], ["Ti", "2i", 0.1779, 0.5734, 0.0714], ["Ti", "2i", 0.183, 0.2847, 0.918], ["Ti", "2i", 0.1768, 0.4244, 0.4881], ["Ti", "2i", 0.1914, 0.0625, 0.5673], ["Ti", "2i", 0.1854, 0.9267, 1.0019], ["Ti", "2i", 0.1996, 0.8072, 0.4199], ["Ti", "2i", 0.4665, 0.5706, 0.2919], ["Ti", "2i", 0.4834, 0.7749, 0.6304], ["Ti", "2i", 0.4894, 0.7029, 0.8748], ["Ti", "2i", 0.492, 0.0635, 0.7941], ["O", "2i", -0.0048, 0.6008, 0.1728], ["O", "2i", 0.0058, 0.1231, 0.6685], ["O", "2i", -0.0047, 0.1655, 0.4728], ["O", "2i", -0.0034, 0.6774, 0.9734], ["O", "2i", 0.0035, 0.5512, 0.3971], ["O", "2i", 0.0287, 0.0465, 0.9061], ["O", "2i", 0.3163, 0.3209, 0.6004], ["O", "2i", 0.3218, 0.6759, 0.5158], ["O", "2i", 0.3215, 0.9588, 0.6666], ["O", "2i", 0.325, 0.5343, 0.9527], ["O", "2i", 0.3334, 0.1858, 0.0273], ["O", "2i", 0.3386, 0.8258, 0.1003], ["O", "2i", 0.3361, 0.8842, 0.8757], ["O", "2i", 0.3358, 0.2551, 0.7971], ["O", "2i", 0.3269, 0.393, 0.3738], ["O", "2i", 0.3326, 0.0516, 0.45], ["O", "2i", 0.3446, 0.4583, 0.1697], ["O", "2i", 0.3428, 0.5834, 0.7344], ["O", "2i", 0.3584, 0.7644, 0.3042], ["O", "2i", 0.386, 0.1238, 0.2348]], "relaxed_in": "r²SCAN+U (U = 1.4 eV on Ti)", "starting_structure": "a guess, made by putting other elements into another crystal's structure, and relaxing or resizing it with learned potentials"}, "values": {"band_gap_eV": 1.29, "gap_type": null, "least_direct_gap_eV": null, "sizes_of_the_largest_moments_within_atomic_spheres_μB": {"Ti": 0.64}}, "ground_state": {"method": "r²SCAN+U", "program": "dft", "energy_above_hull_meV_per_atom": 0, "band_gap_eV": 0.64, "magnetic_order": "antiferromagnetic"}, "notes_on_the_results": {"notes": ["Whether the gap is direct is left open, since the calculated cell, of 128 atoms, is nearly 4 copies of a smaller one, whose bands it folds together."]}, "run_times": {"this_property": ["HSE06 single point with band energies (128 atoms, 4 k-points, bands at 2 k-points, spin-polarised): 4.4 min on 32 vCPUs (AMD EPYC)."]}}